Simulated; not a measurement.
{"material": "amorphous SiO₂/largely crystalline HfO₂ with an oxide layer of 50% B and 50% Pa, at 3.6×10¹⁴ cations/cm²", "family": "thinner and thicker dipole layers between amorphous silica and largely crystalline hafnia", "design": {"dopant": "Pa", "codopant": "B", "share": 50, "cations": 4}, "added_cations_1e14_per_cm2": {"B": 1.81, "Pa": 1.81}, "method": "Learned potentials made this structure. NEP89 quenched the two films, and PET-MAD relaxed them, and then, with every mass set to 25 u, melted the middle of the stack at 5000 K, held it at 3200 K for 4.5 ps, cooled it to 1400 K in 9 ps and then to 100 K, and relaxed it. r²SCAN at 500 eV (PAW, Γ point, dipole correction) then relaxed it for up to 12 steps, towards 0.12 eV/Å. Atoms tagged 0 stayed where the potentials put them, and those tagged 2 moved as one body. The undoped stacks' and crystalline oxides' values were calculated beforehand in the DFT code, with the same PAW files. A threshold shift is the vacuum step of a blank, which is the same stack with a layer of HfO₂, less this stack's. The blank's layer has as many cations as this one. What HSE06 adds to the blank is taken from a blank with eight. No cell was tested for whether bonds still join the silica to the hafnia.", "check_against_measurements": "At this dose the method failed its check. With La, Al and Y, mean shifts from the blank were 0.165 V off, where predicting no shift gives 0.166, though the three came out in the measured order. From the stack with no layer, which wasn't the check's zero, they were 0.05 V off. The measured values were interpolated or scaled from other doses, and the other elements and quantities are unchecked at this one. No measured shift was compared for B. No measured shift was compared for Pa.", "limits": "There is no silicon channel, gate metal or fixed charge, and the layer was put at the interface by hand. The potentials have no explicit long-range electrostatics. PET-MAD's energies favour large dipoles more than r²SCAN's do, so it probably exaggerates differences between layers. The slab's free faces can set its gap. The melt's height is fixed by an assumed volume for each oxide, which the added thickness mostly repeats.", "note": "This is one small glass. Its step scatters from glass to glass by 0.6 to 1.2 V, depending on the layer, so only the mean of many is a prediction. A state's shares are as the DFT code divides it among the atoms, and another division would give other shares.", "zero_of_the_shifts": "The blank only adds HfO₂ to HfO₂, which should shift nothing, yet its vacuum step lies 0.21 ± 0.05 V from that of the stack with no layer, for an unknown cause. So the zero of these shifts is unsure by about that much, and those from the blank were mostly more negative than the measured ones.", "threshold_shift_of_all_cells_V": {"mean": -0.231, "standard_error": 0.065, "cells": 126, "mean_from_the_stack_with_no_layer": -0.014}, "r2SCAN": {"vacuum_step_hafnia_less_silica_eV": -1.48, "slab_gap_eV": 3.191, "highest_filled_state_shares": {"Si": 0.0, "O": 0.91, "Hf": 0.05, "B": 0.0, "Pa": 0.04}, "lowest_empty_state_shares": {"Si": 0.0, "O": 0.13, "Hf": 0.02, "B": 0.0, "Pa": 0.86}, "threshold_shift_V": -0.345, "largest_force_left_eV_per_angstrom": 0.116, "dopants": {"B": {"effective_coordination_number": 2.96, "oxygen_bond_angstrom": 1.368, "share_of_its_oxygens_on_Si": 0.83, "share_of_its_oxygens_on_Hf": 0.17}, "Pa": {"effective_coordination_number": 4.99, "oxygen_bond_angstrom": 2.141, "share_of_its_oxygens_on_Si": 0.09, "share_of_its_oxygens_on_Hf": 0.91}}, "Si_O_Si_bridges": 42, "oxygens_on_one_Si": 12, "O_O_bonds": 0}, "structure_from_the_learned_potentials": {"cell_angstrom": [10.5, 10.5, 28.0], "elements": "Si O Si O O O O O O Si O O Si O O O Si O O O Si O O O Si O O O O O Si O Si Si Si Si Si Si O O O O O Si Si O O O Si O O Si O Si Si O O Si O Si O O O O Si O O O O O Si O O Hf O O O O O O O O Hf Hf O Hf O O Hf O O O O O O O O O Hf Hf Hf Hf Hf Hf Hf O Hf O O O O O Hf Hf Hf Hf O O O Hf O O O Hf O O O Hf O O O O O Hf Hf O O O O Hf O Hf O O O O O B O O B Pa O O O Pa", "tags": "001010011000010001111111000001010000111000110110110101100110010001101110211221221112112121212112221212111221111211212211222211222212122112121221111111111111", "positions_angstrom": [[4.132, 8.754, 5.979], [2.688, 8.373, 5.277], [2.216, 2.117, 13.415], [7.721, 10.191, 6.34], [4.62, 5.907, 14.035], [3.812, 10.216, 6.586], [1.936, 1.716, 6.097], [4.118, 2.583, 10.395], [8.3, 10.051, 14.232], [5.612, 3.394, 6.69], [0.353, 2.418, 8.187], [10.269, 0.332, 6.693], [8.254, 7.881, 8.514], [9.543, 2.701, 10.39], [8.756, 3.938, 7.949], [3.432, 5.638, 8.397], [9.342, 2.672, 8.78], [3.335, 10.425, 10.606], [2.688, 4.961, 11.751], [6.716, 3.413, 13.402], [7.805, 7.039, 11.455], [6.75, 3.198, 10.708], [9.2, 2.775, 13.025], [1.356, 6.249, 9.982], [0.407, 1.832, 6.648], [3.043, 1.366, 8.366], [9.001, 9.326, 8.497], [4.945, 4.82, 6.267], [0.233, 7.231, 5.598], [1.294, 8.956, 11.208], [9.237, 6.753, 6.037], [3.372, 7.891, 9.962], [8.638, 3.799, 6.322], [2.546, 6.866, 9.022], [3.883, 5.871, 6.842], [1.753, 7.31, 6.124], [1.286, 5.676, 11.505], [8.121, 3.101, 14.197], [5.53, 1.006, 9.362], [9.83, 2.774, 5.821], [2.514, 5.866, 5.947], [5.71, 3.415, 8.295], [0.052, 4.661, 11.697], [2.938, 8.951, 11.133], [7.04, 8.724, 6.121], [7.512, 5.472, 11.893], [3.065, 0.762, 13.379], [8.46, 1.379, 8.302], [5.637, 2.628, 9.692], [1.132, 2.322, 12.208], [4.424, 7.41, 6.867], [0.256, 8.224, 12.217], [5.634, 8.903, 5.316], [6.509, 4.186, 11.989], [10.233, 3.077, 11.818], [9.16, 6.843, 7.66], [8.917, 5.226, 5.609], [3.897, 1.091, 9.706], [7.832, 7.17, 9.863], [3.354, 1.25, 6.798], [6.888, 8.104, 7.642], [1.075, 6.864, 12.613], [7.098, 3.296, 6.025], [4.581, 2.198, 6.286], [8.854, 0.055, 7.452], [10.433, 3.421, 17.018], [5.18, 3.704, 17.02], [1.863, 7.658, 7.744], [9.284, 7.577, 11.88], [6.621, 7.902, 12.081], [7.304, 0.355, 15.281], [8.114, 7.74, 5.374], [9.114, 1.597, 22.669], [5.242, 7.652, 13.48], [9.631, 8.195, 15.063], [6.305, 1.594, 22.719], [9.114, 5.099, 22.666], [7.718, 6.795, 17.118], [1.375, 3.346, 20.907], [3.87, 8.595, 22.67], [2.592, 3.359, 17.173], [7.99, 4.948, 19.046], [8.595, 6.386, 15.386], [10.409, 10.344, 22.296], [4.955, 4.597, 11.892], [9.216, 3.326, 18.684], [3.865, 1.602, 22.665], [2.199, 5.245, 15.495], [7.742, 1.596, 21.196], [2.942, 5.135, 18.947], [3.906, 6.845, 20.71], [10.193, 6.366, 16.7], [9.12, 8.597, 22.67], [7.405, 9.998, 16.714], [2.667, 1.552, 19.056], [3.862, 5.099, 22.67], [6.304, 5.095, 22.72], [3.9, 3.352, 20.71], [4.072, 3.058, 18.625], [5.159, 6.846, 22.296], [6.183, 8.061, 16.67], [2.493, 5.097, 21.194], [4.092, 10.468, 18.639], [9.136, 6.75, 18.64], [0.664, 8.4, 16.568], [6.625, 3.346, 20.906], [10.412, 6.846, 22.291], [7.926, 8.584, 19.096], [4.749, 8.575, 15.222], [8.064, 1.626, 18.975], [8.481, 4.483, 14.953], [9.151, 3.345, 20.712], [1.305, 5.058, 17.424], [3.768, 10.343, 14.995], [7.742, 5.096, 21.196], [8.961, 10.285, 18.447], [9.154, 10.344, 20.712], [1.055, 5.096, 22.717], [3.584, 0.726, 16.779], [3.651, 7.113, 18.534], [1.054, 1.595, 22.723], [6.311, 8.597, 22.721], [6.628, 10.345, 20.904], [5.154, 3.346, 22.294], [5.259, 1.523, 18.881], [2.734, 8.82, 19.116], [6.63, 6.847, 20.909], [5.162, 10.344, 22.294], [1.378, 10.346, 20.908], [3.904, 10.343, 20.713], [2.03, 7.046, 17.37], [9.154, 6.847, 20.71], [0.022, 1.44, 18.691], [2.497, 8.597, 21.196], [2.491, 1.596, 21.196], [0.017, 5.134, 18.97], [4.851, 6.472, 16.991], [1.381, 6.848, 20.902], [1.528, 2.124, 14.895], [10.405, 3.345, 22.296], [10.207, 10.386, 16.726], [7.746, 8.596, 21.197], [1.061, 8.594, 22.719], [5.098, 8.736, 18.21], [2.028, 9.5, 15.685], [3.397, 3.343, 13.325], [5.779, 0.412, 14.797], [3.694, 4.262, 12.296], [10.37, 9.42, 13.247], [10.287, 8.5, 18.371], [9.394, 9.274, 14.194], [1.18, 1.537, 16.962], [7.949, 1.883, 15.266], [6.935, 7.322, 14.776], [3.72, 8.578, 12.506], [4.078, 4.633, 15.601]]}, "structure_after_r2SCAN": {"cell_angstrom": [10.5, 10.5, 28.0], "elements": "Si O Si O O O O O O Si O O Si O O O Si O O O Si O O O Si O O O O O Si O Si Si Si Si Si Si O O O O O Si Si O O O Si O O Si O Si Si O O Si O Si O O O O Si O O O O O Si O O Hf O O O O O O O O Hf Hf O Hf O O Hf O O O O O O O O O Hf Hf Hf Hf Hf Hf Hf O Hf O O O O O Hf Hf Hf Hf O O O Hf O O O Hf O O O Hf O O O O O Hf Hf O O O O Hf O Hf O O O O O B O O B Pa O O O Pa", "tags": "001010011000010001111111000001010000111000110110110101100110010001101110211221221112112121212112221212111221111211212211222211222212122112121221111111111111", "positions_angstrom": [[4.132, 8.754, 5.979], [2.688, 8.373, 5.277], [2.24, 2.341, 13.382], [7.721, 10.191, 6.34], [4.735, 6.054, 13.976], [3.812, 10.216, 6.586], [1.936, 1.716, 6.097], [4.095, 2.648, 10.379], [8.246, 10.41, 14.186], [5.612, 3.394, 6.69], [0.353, 2.418, 8.187], [10.269, 0.332, 6.693], [8.254, 7.881, 8.514], [9.548, 2.776, 10.391], [8.756, 3.938, 7.949], [3.432, 5.638, 8.397], [9.342, 2.672, 8.78], [3.3, 10.486, 10.602], [2.713, 5.259, 11.812], [6.728, 3.542, 13.38], [7.761, 7.124, 11.424], [6.736, 3.277, 10.711], [9.238, 2.943, 13.041], [1.326, 6.312, 9.972], [0.407, 1.832, 6.648], [3.043, 1.366, 8.366], [9.001, 9.326, 8.497], [4.945, 4.82, 6.267], [0.233, 7.231, 5.598], [1.23, 9.044, 11.118], [9.237, 6.753, 6.037], [3.354, 7.934, 9.929], [8.638, 3.799, 6.322], [2.546, 6.866, 9.022], [3.883, 5.871, 6.842], [1.753, 7.31, 6.124], [1.256, 5.842, 11.525], [8.151, 3.364, 14.172], [5.527, 1.044, 9.417], [9.83, 2.774, 5.821], [2.514, 5.866, 5.947], [5.71, 3.415, 8.295], [0.06, 4.787, 11.704], [2.878, 9.007, 11.068], [7.04, 8.724, 6.121], [7.5, 5.573, 11.9], [3.126, 1.01, 13.332], [8.46, 1.379, 8.302], [5.627, 2.671, 9.711], [1.162, 2.476, 12.167], [4.424, 7.41, 6.867], [0.167, 8.399, 12.158], [5.634, 8.903, 5.316], [6.495, 4.294, 11.965], [10.243, 3.205, 11.8], [9.16, 6.843, 7.66], [8.917, 5.226, 5.609], [3.889, 1.144, 9.716], [7.839, 7.139, 9.838], [3.354, 1.25, 6.798], [6.888, 8.104, 7.642], [0.976, 7.043, 12.607], [7.098, 3.296, 6.025], [4.581, 2.198, 6.286], [8.854, 0.055, 7.452], [10.414, 3.798, 16.992], [5.144, 4.098, 17.015], [1.863, 7.658, 7.744], [9.198, 7.724, 11.882], [6.551, 8.011, 11.954], [7.311, 0.694, 15.317], [8.114, 7.74, 5.374], [9.037, 1.988, 22.617], [5.214, 7.827, 13.385], [9.572, 8.547, 14.994], [6.228, 1.985, 22.668], [9.038, 5.49, 22.615], [7.684, 7.118, 17.026], [1.298, 3.736, 20.856], [3.793, 8.986, 22.618], [2.573, 3.747, 17.117], [7.919, 5.332, 18.999], [8.582, 6.705, 15.302], [10.332, 10.735, 22.244], [4.953, 4.727, 11.827], [9.127, 3.685, 18.635], [3.788, 1.993, 22.613], [2.18, 5.647, 15.466], [7.665, 1.987, 21.145], [2.888, 5.513, 18.902], [3.829, 7.236, 20.659], [10.167, 6.722, 16.622], [9.044, 8.988, 22.618], [7.52, 10.334, 16.721], [2.599, 1.955, 18.991], [3.785, 5.49, 22.619], [6.227, 5.486, 22.669], [3.823, 3.743, 20.659], [4.03, 3.45, 18.6], [5.082, 7.237, 22.244], [6.115, 8.326, 16.566], [2.417, 5.488, 21.143], [4.035, 10.823, 18.597], [9.07, 7.129, 18.586], [0.623, 8.726, 16.47], [6.548, 3.737, 20.855], [10.335, 7.237, 22.24], [7.864, 8.954, 19.049], [4.769, 8.848, 15.067], [7.989, 2.007, 18.94], [8.497, 4.796, 14.841], [9.074, 3.736, 20.661], [1.244, 5.445, 17.398], [3.716, 10.569, 14.968], [7.665, 5.487, 21.144], [8.942, 10.624, 18.388], [9.077, 10.735, 20.66], [0.978, 5.487, 22.666], [3.33, 0.924, 16.752], [3.594, 7.49, 18.48], [0.978, 1.986, 22.672], [6.234, 8.988, 22.67], [6.551, 10.736, 20.852], [5.078, 3.737, 22.242], [5.183, 1.893, 18.784], [2.69, 9.198, 19.065], [6.553, 7.238, 20.858], [5.085, 10.735, 22.243], [1.301, 10.737, 20.856], [3.828, 10.734, 20.661], [1.966, 7.409, 17.368], [9.078, 7.238, 20.658], [-0.077, 1.853, 18.638], [2.42, 8.988, 21.144], [2.414, 1.987, 21.145], [-0.045, 5.538, 18.927], [4.782, 6.812, 16.924], [1.304, 7.239, 20.85], [1.556, 2.399, 14.857], [10.328, 3.736, 22.244], [10.343, 10.725, 16.7], [7.67, 8.987, 21.146], [0.985, 8.985, 22.667], [5.026, 9.127, 18.048], [2.045, 9.554, 15.414], [3.383, 3.595, 13.33], [5.745, 0.747, 14.982], [3.702, 4.502, 12.303], [10.237, 9.667, 13.084], [10.219, 8.848, 18.303], [9.312, 9.592, 14.093], [1.157, 1.945, 16.963], [7.977, 2.211, 15.312], [6.936, 7.626, 14.676], [3.626, 8.639, 12.452], [4.0, 4.917, 15.561]]}, "run_times": ["melt and quench of 2 cells with the learned potential PET-MAD, 64 runs (156 atoms): 2,902 to 4,770 s each on 4 vCPUs (AMD EPYC).", "r²SCAN relaxation, 127 runs (156 atoms): 248 to 3,036 s each on 16 vCPUs (AMD EPYC, Intel Xeon).", "HSE06 single point, 4 runs (156 atoms): 382 to 562 s each on 16 vCPUs (AMD EPYC)."]}